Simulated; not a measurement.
{"formula": "Au6In3Al", "space_group": "P2_1/m", "property": "Mössbauer parameters", "of": {"nucleus": "197Au"}, "method": {"name": "r²SCAN", "program": "dft", "known_error": "Those of linear gold(I) were 11 to 38% too small, and those of square-planar gold(III) up to 1.9 mm/s off, most of all where the measured one is near zero."}, "notes": ["Spin–orbit coupling is left out, which can move the gradients at and beside Au and In. In our tests it moved some heavy elements' by next to nothing, and Bi's in Bi₂Se₃ by over half.", "The line was fitted to shifts from −1.47 to +2.45 mm/s, so one outside that range may be further off."], "caution": "Some of these results are doubtful; see the notes after them.", "structure": {"cell": {"a": 10.742, "b": 3.724, "c": 11.148, "beta": 116.34}, "sites": [["Au", "2e", 0.0775, 0.25, 0.2059], ["Au", "2e", 0.1463, 0.25, 0.8509], ["Au", "2e", 0.2607, 0.25, 0.5441], ["Au", "2e", 0.3929, 0.25, 0.0873], ["Au", "2e", 0.701, 0.25, 0.6447], ["Au", "2e", 0.8839, 0.25, 0.3633], ["In", "2e", 0.3929, 0.25, 0.8279], ["In", "2e", 0.4995, 0.25, 0.366], ["In", "2e", 0.8309, 0.25, 0.9401], ["Al", "2e", 0.9319, 0.25, 0.6118]], "relaxed_in": "r²SCAN", "starting_structure": "a calculated one from the Alexandria database"}, "values": {"sites": {"Au1": {"isomer_shift_mm_per_s": null, "quadrupole_splitting_mm_per_s": -0.87, "Vzz_1e21_V_per_m2": -7.73, "asymmetry": 0.58, "Vzz_axis": "at 81° to its shortest bond (to Al)"}, "Au2": {"isomer_shift_mm_per_s": null, "quadrupole_splitting_mm_per_s": -1.65, "Vzz_1e21_V_per_m2": -15.6, "asymmetry": 0.11, "Vzz_axis": "along its bonds to Al and Au"}, "Au3": {"isomer_shift_mm_per_s": null, "quadrupole_splitting_mm_per_s": -0.59, "Vzz_1e21_V_per_m2": -5.45, "asymmetry": 0.4, "Vzz_axis": "along c"}, "Au4": {"isomer_shift_mm_per_s": null, "quadrupole_splitting_mm_per_s": -2.88, "Vzz_1e21_V_per_m2": -27.2, "asymmetry": 0.01, "Vzz_axis": "towards a neighbouring Au"}, "Au5": {"isomer_shift_mm_per_s": null, "quadrupole_splitting_mm_per_s": -0.85, "Vzz_1e21_V_per_m2": -8.04, "asymmetry": 0.02, "Vzz_axis": "at 33° to its shortest bond (to Al)"}, "Au6": {"isomer_shift_mm_per_s": null, "quadrupole_splitting_mm_per_s": -1.48, "Vzz_1e21_V_per_m2": -12.6, "asymmetry": 0.8, "Vzz_axis": "at 29° to its shortest bond (to Al)"}}}, "ground_state": {"method": "r²SCAN", "program": "dft", "energy_above_hull_meV_per_atom": 52, "magnetic_order": "none"}, "notes_on_the_results": {"notes": ["The parameters are for atoms at rest. Velocities are for the γ ray of 77.3 keV. The splitting has the sign of eQVzz, for the ground level's tabulated quadrupole moment Q of +547 mb (Stone, IAEA, INDC(NDS)-0833, 2021). A site's number counts its element's sites in the structure's order.", "At Au1 the isomer shift comes out as +2.08 mm/s.", "At Au1, a coarser mesh of k-points changes the quadrupole splitting by 0.06 mm/s.", "At Au2 the isomer shift comes out as +2.03 mm/s.", "At Au3 the isomer shift comes out as +2.83 mm/s.", "At Au3, a coarser mesh of k-points changes the quadrupole splitting by 0.05 mm/s.", "At Au4 the isomer shift comes out as +4.12 mm/s.", "At Au5 the isomer shift comes out as +3.18 mm/s.", "At Au5, a coarser mesh of k-points changes the quadrupole splitting by 0.05 mm/s.", "At Au6 the isomer shift comes out as +3.32 mm/s.", "By Löwdin's projections in the DFT code, Au2's d orbitals hold 9.68 electrons, and dxy + dx²−y² − (dxz + dyz)/2 − dz² is +0.05, with z along the axis of Vzz; Au4's d orbitals hold 9.65 electrons, and dxy + dx²−y² − (dxz + dyz)/2 − dz² is +0.04, with z along the axis of Vzz; Au6's d orbitals hold 9.66 electrons, and dxy + dx²−y² − (dxz + dyz)/2 − dz² is +0.02, with z along the axis of Vzz. These counts move charge from anions to cations, so they compare only between sites with like neighbours, and to about 0.03 electron. A positive imbalance makes Vzz more positive, but uneven p orbitals, which aren't counted, often outweigh it.", "The isomer shift is against a source in Pt, from the density at the nucleus by a straight line that is fitted to the measured shifts of 12 sites. It misses those by nearly a fifth of their range, so the shift isn't given as a value."]}, "run_times": {"this_property": ["r²SCAN single point with electric field gradients (20 atoms, 480 k-points): 82 s on 16 vCPUs (Intel Xeon).", "r²SCAN single point with electric field gradients on a coarser k-mesh as a check (20 atoms, 216 k-points): 2.6 min on 4 vCPUs (Intel Xeon).", "r²SCAN single point (20 atoms, 240 k-points): 55 s on 16 vCPUs (Intel Xeon).", "Together these used 47 vCPU-minutes."]}}